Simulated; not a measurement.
{"series": "The ions of WO2Clₙ, in the gas", "what_changes": "the number of Cl ligands, n", "about": "These values are gathered from the members' own records, and the series may have further members that aren't given here. A pair of members is compared in the methods that have both. The methods disagree on it if two put it in opposite orders, each by more than any stated margin, and it's otherwise too close to tell if one is within that margin. Signs are counted likewise. A percentage is null where the mean size is within the margin. Agreement between methods doesn't show that they're right.", "quantities": [{"quantity": "the vertical ionisation energy, in eV", "methods_and_checks": ["Single points in PySCF, in a triple-zeta basis with diffuse functions (quadruple zeta for CCSD(T)), on ωB97X-D3(BJ) structures, with a shared spin–orbit shift and, unless the value is vertical, zero-point energy. A member may never have been made. The check that follows covers only the members that are marked as within it. On 24 measured vertical ionisation energies of transition metals' compounds (d⁰ and d¹⁰ halides and oxides, metallocenes and two carbonyls), ωB97M-V is off by a mean of 0.22 eV (2.3%), which passes the limit of 5% that was set beforehand, as do its trends."], "members": [{"member": "WO2", "note": "In ωB97M-V, WO2 is a mixture of spins (⟨S²⟩ is 0.44, against 0.00 for a pure singlet), and no energy is corrected for that.", "ωB97M-V": 8.89, "PBE0-D3(BJ)": 8.78, "r²SCAN-D4": 8.73, "B2GP-PLYP-D3(BJ)": 8.66, "CCSD(T)": 8.68}, {"member": "WO2Cl", "ωB97M-V": 10.11, "PBE0-D3(BJ)": 10.09, "r²SCAN-D4": 10.03, "B2GP-PLYP-D3(BJ)": 9.8, "CCSD(T)": 9.92}, {"member": "WO2Cl2", "note": "In the reference determinant of B2GP-PLYP-D3(BJ), WO2Cl2⁺ at the neutral's structure is a mixture of spins (⟨S²⟩ is 0.92, against 0.75 for a pure doublet), which makes B2GP-PLYP-D3(BJ) less sure.", "ωB97M-V": 11.79, "PBE0-D3(BJ)": 11.57, "r²SCAN-D4": 11.43, "B2GP-PLYP-D3(BJ)": 12.15, "CCSD(T)": 11.9}], "agreement": {"margin": 0.05, "all methods": {"on_each_member's_sign": {"agree": 3, "disagree": 0}, "on_each_pair's_order": {"agree": 3, "disagree": 0}}, "PBE0-D3(BJ) against ωB97M-V": {"on_each_member's_sign": {"agree": 3, "disagree": 0}, "on_each_pair's_order": {"agree": 3, "disagree": 0}, "mean_difference": -0.117, "mean_absolute_difference_as_percent_of_the_mean_size": 1.1, "mean_absolute_difference_in_changes_between_members_as_percent_of_their_mean_size": 6.9}, "r²SCAN-D4 against ωB97M-V": {"on_each_member's_sign": {"agree": 3, "disagree": 0}, "on_each_pair's_order": {"agree": 3, "disagree": 0}, "mean_difference": -0.2, "mean_absolute_difference_as_percent_of_the_mean_size": 1.9, "mean_absolute_difference_in_changes_between_members_as_percent_of_their_mean_size": 9.7}, "B2GP-PLYP-D3(BJ) against ωB97M-V": {"on_each_member's_sign": {"agree": 3, "disagree": 0}, "on_each_pair's_order": {"agree": 3, "disagree": 0}, "mean_difference": -0.06, "mean_absolute_difference_as_percent_of_the_mean_size": 2.9, "mean_absolute_difference_in_changes_between_members_as_percent_of_their_mean_size": 23.1}, "CCSD(T) against ωB97M-V": {"on_each_member's_sign": {"agree": 3, "disagree": 0}, "on_each_pair's_order": {"agree": 3, "disagree": 0}, "mean_difference": -0.0967, "mean_absolute_difference_as_percent_of_the_mean_size": 1.7, "mean_absolute_difference_in_changes_between_members_as_percent_of_their_mean_size": 11.0}}}, {"quantity": "the adiabatic ionisation energy, in eV", "methods_and_checks": ["Single points in PySCF, in a triple-zeta basis with diffuse functions (quadruple zeta for CCSD(T)), on ωB97X-D3(BJ) structures, with a shared spin–orbit shift and, unless the value is vertical, zero-point energy. A member may never have been made. Each ion has the lowest form that any start reached. Other isomers weren't searched for, and may lie lower. The check that follows covers only the members that are marked as within it. On 23 measured adiabatic ionisation energies of transition metals' compounds (small oxides, carbonyls, Cp compounds and three monofluorides), ωB97M-V is off by a mean of 0.22 eV (2.9%), which passes the limit of 5% that was set beforehand, as do its trends."], "members": [{"member": "WO2", "note": "In ωB97M-V, WO2 is a mixture of spins (⟨S²⟩ is 0.44, against 0.00 for a pure singlet), and no energy is corrected for that.", "ωB97M-V": 8.83, "PBE0-D3(BJ)": 8.71, "r²SCAN-D4": 8.69, "B2GP-PLYP-D3(BJ)": 8.59, "CCSD(T)": 8.68}, {"member": "WO2Cl", "ωB97M-V": 9.59, "PBE0-D3(BJ)": 9.48, "r²SCAN-D4": 9.42, "B2GP-PLYP-D3(BJ)": 9.27, "CCSD(T)": 9.43}, {"member": "WO2Cl2", "ωB97M-V": 11.48, "PBE0-D3(BJ)": 11.31, "r²SCAN-D4": 11.22, "B2GP-PLYP-D3(BJ)": 11.71, "CCSD(T)": 11.6}], "agreement": {"margin": 0.05, "all methods": {"on_each_member's_sign": {"agree": 3, "disagree": 0}, "on_each_pair's_order": {"agree": 3, "disagree": 0}}, "PBE0-D3(BJ) against ωB97M-V": {"on_each_member's_sign": {"agree": 3, "disagree": 0}, "on_each_pair's_order": {"agree": 3, "disagree": 0}, "mean_difference": -0.133, "mean_absolute_difference_as_percent_of_the_mean_size": 1.3, "mean_absolute_difference_in_changes_between_members_as_percent_of_their_mean_size": 2.3}, "r²SCAN-D4 against ωB97M-V": {"on_each_member's_sign": {"agree": 3, "disagree": 0}, "on_each_pair's_order": {"agree": 3, "disagree": 0}, "mean_difference": -0.19, "mean_absolute_difference_as_percent_of_the_mean_size": 1.9, "mean_absolute_difference_in_changes_between_members_as_percent_of_their_mean_size": 4.5}, "B2GP-PLYP-D3(BJ) against ωB97M-V": {"on_each_member's_sign": {"agree": 3, "disagree": 0}, "on_each_pair's_order": {"agree": 3, "disagree": 0}, "mean_difference": -0.11, "mean_absolute_difference_as_percent_of_the_mean_size": 2.6, "mean_absolute_difference_in_changes_between_members_as_percent_of_their_mean_size": 20.8}, "CCSD(T) against ωB97M-V": {"on_each_member's_sign": {"agree": 3, "disagree": 0}, "on_each_pair's_order": {"agree": 3, "disagree": 0}, "mean_difference": -0.0633, "mean_absolute_difference_as_percent_of_the_mean_size": 1.4, "mean_absolute_difference_in_changes_between_members_as_percent_of_their_mean_size": 10.6}}}, {"quantity": "the adiabatic electron affinity, in eV", "methods_and_checks": ["Single points in PySCF, in a triple-zeta basis with diffuse functions (quadruple zeta for CCSD(T)), on ωB97X-D3(BJ) structures, with a shared spin–orbit shift and, unless the value is vertical, zero-point energy. A member may never have been made. Each ion has the lowest form that any start reached. Other isomers weren't searched for, and may lie lower. The check that follows covers only the members that are marked as within it. On 36 measured adiabatic electron affinities of transition metals' compounds (mostly oxides and carbonyls, with only two halides), ωB97M-V is off by a mean of 0.20 eV (9.8%), which passes the limit of 12% that was set beforehand, as do its trends."], "members": [{"member": "WO2", "note": "It's within the check. In ωB97M-V, WO2 is a mixture of spins (⟨S²⟩ is 0.44, against 0.00 for a pure singlet), and no energy is corrected for that. In the reference determinant of CCSD(T), WO2⁻ is a mixture of spins (⟨S²⟩ is 1.09, against 0.75 for a pure doublet), which makes CCSD(T) and B2GP-PLYP-D3(BJ) less sure.", "ωB97M-V": 2.18, "PBE0-D3(BJ)": 2.09, "r²SCAN-D4": 2.1, "B2GP-PLYP-D3(BJ)": 1.96, "CCSD(T)": 2.07}, {"member": "WO2Cl", "ωB97M-V": 2.63, "PBE0-D3(BJ)": 2.44, "r²SCAN-D4": 2.35, "B2GP-PLYP-D3(BJ)": 2.52, "CCSD(T)": 2.62}, {"member": "WO2Cl2", "ωB97M-V": 2.31, "PBE0-D3(BJ)": 2.14, "r²SCAN-D4": 2.01, "B2GP-PLYP-D3(BJ)": 1.99, "CCSD(T)": 2.15}], "agreement": {"margin": 0.05, "all methods": {"on_each_member's_sign": {"agree": 3, "disagree": 0}, "on_each_pair's_order": {"agree": 2, "disagree": 1}}, "PBE0-D3(BJ) against ωB97M-V": {"on_each_member's_sign": {"agree": 3, "disagree": 0}, "on_each_pair's_order": {"agree": 2, "disagree": 0, "too_close_to_tell": 1}, "mean_difference": -0.15, "mean_absolute_difference_as_percent_of_the_mean_size": 6.3, "mean_absolute_difference_in_changes_between_members_as_percent_of_their_mean_size": 22.2}, "r²SCAN-D4 against ωB97M-V": {"on_each_member's_sign": {"agree": 3, "disagree": 0}, "on_each_pair's_order": {"agree": 2, "disagree": 1}, "mean_difference": -0.22, "mean_absolute_difference_as_percent_of_the_mean_size": 9.3, "mean_absolute_difference_in_changes_between_members_as_percent_of_their_mean_size": 48.9}, "B2GP-PLYP-D3(BJ) against ωB97M-V": {"on_each_member's_sign": {"agree": 3, "disagree": 0}, "on_each_pair's_order": {"agree": 2, "disagree": 0, "too_close_to_tell": 1}, "mean_difference": -0.217, "mean_absolute_difference_as_percent_of_the_mean_size": 9.1, "mean_absolute_difference_in_changes_between_members_as_percent_of_their_mean_size": 46.7}, "CCSD(T) against ωB97M-V": {"on_each_member's_sign": {"agree": 3, "disagree": 0}, "on_each_pair's_order": {"agree": 3, "disagree": 0}, "mean_difference": -0.0933, "mean_absolute_difference_as_percent_of_the_mean_size": 3.9, "mean_absolute_difference_in_changes_between_members_as_percent_of_their_mean_size": 33.3}}}, {"quantity": "the peak of the total cross section for ionisation by electrons, in Å²", "methods_and_checks": ["The binary-encounter-Bethe (BEB) model, on PySCF's Hartree–Fock orbitals with its threshold moved to DFT's ionisation energy, or on G₀W₀'s levels from ωB97X-D3(BJ). Both have core potentials beyond Ne. On 1 measured peak cross section of a transition metal's compound, BEB on Hartree–Fock's levels is off by 0.30 Å² (2.0%), but that is too few to judge."], "members": [{"member": "WO2", "note": "In ωB97M-V, WO2 is a mixture of spins (⟨S²⟩ is 0.44, against 0.00 for a pure singlet), and no energy is corrected for that.", "BEB on Hartree–Fock's levels": 7.25, "BEB on G₀W₀'s levels": 8.22}, {"member": "WO2Cl", "BEB on Hartree–Fock's levels": 9.06, "BEB on G₀W₀'s levels": 10.6}, {"member": "WO2Cl2", "BEB on Hartree–Fock's levels": 11.4, "BEB on G₀W₀'s levels": 13.3}], "agreement": {"BEB on G₀W₀'s levels against BEB on Hartree–Fock's levels": {"on_each_member's_sign": {"agree": 3, "disagree": 0}, "on_each_pair's_order": {"agree": 3, "disagree": 0}, "mean_difference": 1.47, "mean_absolute_difference_as_percent_of_the_mean_size": 15.9, "mean_absolute_difference_in_changes_between_members_as_percent_of_their_mean_size": 22.4}}}, {"quantity": "the mean static electronic polarisability, in Å³", "methods_and_checks": ["ωB97M-V without its VV10 term, in PySCF, with all electrons in x2c-TZVPPall and diffuse functions. The polarisability is the electronic part alone, from the dipole in small static fields. The check that follows covers only the members that are marked as within it. On 16 measured polarisabilities (of hydrides, halides, three metallocenes and OsO4), ωB97M-V is off by a mean of 0.31 Å³ (3.6%), which passes the limit of 6% that was set beforehand, as do its trends."], "members": [{"member": "WO2", "note": "In ωB97M-V, WO2 is a mixture of spins (⟨S²⟩ is 0.44, against 0.00 for a pure singlet), and no energy is corrected for that.", "ωB97M-V": 8.46}, {"member": "WO2Cl", "ωB97M-V": 8.52}, {"member": "WO2Cl2", "ωB97M-V": 10.4}]}]}